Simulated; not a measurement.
{"formula": "VNiB3", "space_group": "Cmcm", "property": "relaxed structure and formation energy", "method": {"name": "r²SCAN", "program": "dft", "known_error": "On magnetic metals in our tests, it missed measured formation enthalpies by 0.08 eV per atom and volumes by 2% on average. Its competing phases and elements may have used one too. Put on one zero, their energies agreed within 0.13 meV per atom in nine of ten, but about one magnetic run in fifty ended in another state."}, "notes": ["A learned potential took the relaxation's first steps, and DFT finished it. No distortion of lower symmetry was looked for, except any that an order of spins or orbitals brings, so the crystal may be unstable against one.", "The hull is built from a list of measured and predicted phases of these elements, in the same method. Most of those were relaxed by a learned potential and then loosely by DFT, which in a few left the potential's cell as it was.", "In our tests the cohesive energies of 22 transition metals missed by 0.4 eV per atom on average, and a compound carries its elements' errors in proportion.", "The states at the Fermi level are averaged over about 0.1 eV.", "A label such as B1 counts that element's sites, in the structure's order.", "The formation energy is relative to bcc V, ferromagnetic fcc Ni and α-rhombohedral B.", "Our list of phases has no other structure of this formula, so none was compared."], "caution": "Some of these results are doubtful; see the notes after them.", "values": {"formation_energy_eV_per_atom": -0.568, "energy_above_hull_meV_per_atom": 0, "cohesive_energy_eV_per_atom": 6.15, "band_gap_eV": 0.0, "states_at_fermi_level_per_eV_per_atom": 0.37, "unenhanced_sommerfeld_coefficient_mJ_per_K2_per_mol_of_atoms": 0.86, "density_g_per_cm3": 6.02, "volume_Å3_per_atom": 7.83, "magnetic_order": "antiferromagnetic", "kind_of_order_is_decided_in_this_method": false, "net_moment_μB_per_formula_unit": 0.0, "dimensions_of_bonding": 3, "is_polar": false, "nearest_neighbours_Å": {"B–B": 1.72, "Ni–B": 2.09, "V–B": 2.27}, "neighbours": {"V": "12 B (6 at 2.27, 4 at 2.29 and 2 at 2.35 Å), 2 Ni at 2.78 Å and 6 V (2 at 2.94, 2 at 2.97 and 2 at 3.01 Å)", "Ni": "7 B (3 at 2.09 and 4 at 2.18 Å), 4 Ni at 2.62 Å and 2 V at 2.78 Å", "B1": "3 B (1 at 1.73 and 2 at 1.74 Å), 2 Ni at 2.09 Å and 4 V at 2.29 Å", "B2": "3 B (2 at 1.72 and 1 at 1.73 Å) and 6 V at 2.27 Å", "B3": "2 B at 1.74 Å (117° apart), 5 Ni (1 at 2.09 and 4 at 2.18 Å) and 2 V at 2.35 Å"}, "lowest_mixture_of_other_formulas": [{"formula": "VNi2B4", "space_group": "Immm", "share_of_atoms": 0.7, "formation_energy_eV_per_atom": -0.476, "structure_is_by_analogy": true}, {"formula": "VB2", "space_group": "P6/mmm", "share_of_atoms": 0.3, "formation_energy_eV_per_atom": -0.774, "structure_is_from": "the Materials Project"}], "energy_above_that_mixture_meV_per_atom": -3}, "structure": {"cell": {"a": 3.006, "b": 17.572, "c": 2.966}, "sites": [["V", "4c", 0, 0.0724, 0.25], ["Ni", "4c", 0, 0.7939, 0.25], ["B", "4c", 0, 0.3769, 0.25], ["B", "4c", 0, 0.4753, 0.25], ["B", "4c", 0, 0.6752, 0.25]], "relaxed_in": "r²SCAN", "before_relaxation": {"source": "a calculated one from the Open Quantum Materials Database", "space_group": "Cmcm", "cell": {"a": 3.02, "b": 17.657, "c": 2.978}, "sites": [["V", "4c", 0, 0.0723, 0.25], ["Ni", "4c", 0, 0.794, 0.25], ["B", "4c", 0, 0.3772, 0.25], ["B", "4c", 0, 0.4753, 0.25], ["B", "4c", 0, 0.6745, 0.25]]}}, "notes_on_the_results": {"notes": ["The relaxed crystal is itself among the listed phases, one built by analogy with a form of VCoB₃.", "The magnetic order is undecided, since the lowest states are too close to rank with confidence. DFT often gives a metal weak moments that the real one lacks, so this one's may not be real."]}, "run_times": {"relaxation_and_ground_state": ["The learned potential PET-OMat, first guess at the structure, which DFT may not use (10 atoms): 7 s on 4 vCPUs (Intel Xeon).", "r²SCAN single point, 4 runs (10 atoms): from 11 s (120 k-points, spin-polarised) to 47 s (640 k-points, spin-polarised, light settings) on 4 vCPUs (AMD EPYC), summing to 85 s.", "r²SCAN single point, 9 runs (spin-polarised): from 9 s (10 atoms, 800 k-points, light settings) to 46 s (20 atoms, 400 k-points, light settings) on 16 vCPUs (AMD EPYC), summing to 3.2 min.", "r²SCAN relaxation (10 atoms, 528 k-points, spin-polarised, 7 steps): 17 s on 16 vCPUs (AMD EPYC).", "r²SCAN single point with band energies (20 atoms, 576 k-points, bands at 282 k-points, spin-polarised): 40 s on 16 vCPUs (AMD EPYC).", "Together these used 73 vCPU-minutes."]}}